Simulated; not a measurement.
{"formula": "RbNaTcO4", "space_group": "I-4", "property": "effective masses", "method": {"name": "r²SCAN without spin–orbit coupling or phonons, as the bare bands' conductivity masses, averaged over each edge's carriers at 300 K", "program": "The DFT code and BoltzTraP2 26.3.1"}, "notes": ["A carrier's mass is the harmonic mean over directions.", "The distance to the next band is the least at one k-point, among the states within 0.1 eV of the edge.", "A density-of-states mass is that of one band with both spins which would hold as many carriers.", "The moments are held in their order, which a real crystal may have lost at 300 K. Another order, even of nearly the same energy, can halve or double a heavy mass.", "Values are capped at 50 mₑ. A heavier mass is only rough, and the interpolation's noise can make it far too light.", "Coordinates of k are in the reciprocal axes of the conventional cell.", "The remaining notes are on the crystal's structure and ground state.", "r²SCAN can choose the wrong magnetic order, or give one to a crystal that really has none."], "caution": "Some of these results are doubtful; see the notes after them.", "structure": {"cell": {"a": 6.107, "c": 8.828}, "sites": [["Rb", "2a", 0, 0, 0], ["Na", "2b", 0, 0, 0.5], ["Tc", "2c", 0, 0.5, 0.25], ["O", "8g", 0.1185, 0.3007, 0.3698]], "relaxed_in": "r²SCAN", "starting_structure": "a calculated one from the Alexandria database"}, "values": {"electron_mass_mₑ": 4.3, "electron_masses_by_direction_mₑ": {"in the ab plane": 4.3, "along c": 4.3}, "electron_density_of_states_mass_mₑ": 2.3, "effective_density_of_conduction_states_at_300_K_per_cm3": 8.9e+19, "conduction_bottom_at": "zone-boundary point k = (0, 0, 1)", "distance_to_the_next_conduction_band_of_its_spin_eV": 1.78, "distance_to_the_conduction_bottom_of_the_other_spin_eV": 0.4, "hole_mass_mₑ": 14, "hole_masses_by_direction_mₑ": {"in the ab plane": 9.5, "along c": "over 50"}, "hole_density_of_states_mass_mₑ": 10, "effective_density_of_valence_states_at_300_K_per_cm3": 8.3e+20, "valence_top_at": "zone-boundary point k = (0.5, 0.5, 0)", "distance_to_the_next_valence_band_of_its_spin_eV": "over 3", "distance_to_the_valence_top_of_the_other_spin_eV": "over 3"}, "ground_state": {"method": "r²SCAN", "program": "dft", "energy_above_hull_meV_per_atom": 88, "magnetic_order": "ferromagnetic", "kind_of_order_is_decided_in_this_method": false}, "notes_on_the_results": {"notes": ["Holes, whose edge lies at the zone-boundary point k = (0.5, 0.5, 0): 9.54 mₑ in the ab plane and 270 along c, with a harmonic mean of 14.1. Their density-of-states mass, that of one band with both spins which would hold as many carriers as all their valleys do, is 10.3 mₑ. At the edge's own wavevector, the next band of its spin lies 3.69 eV lower. Among the states within 0.1 eV of the edge, that vertical distance falls to about 3.53 eV. The other spin's edge lies about 3.44 eV lower.", "The gap of these bands, 0.22 eV, is well under HSE06's, 1.63, but HSE06 can overstate the gaps of such compounds, so either may be the nearer.", "The real crystal may be a metal, without these band edges.", "The remaining notes are on the crystal's structure and ground state.", "The magnetic order is undecided, since the lowest states are too close to rank with confidence.", "The gap depends on the order: in r²SCAN and on the same k-points, another state, with opposed spins and no net moment, has a gap that is 0.14 eV wider.", "Without a U, the gap in r²SCAN of a compound with moments on an open d shell can be several times too narrow."], "on_the_method": {"known_error": "We have no test on magnets or on bands as narrow as its electrons' and holes', whose masses depend strongly on the functional, and whose real carriers often hop as small polarons."}}, "run_times": {"this_property": ["r²SCAN single point with band energies (7 atoms, 6×6×6 k-mesh, bands at 48 k-points, spin-polarised): 43 s on 4 vCPUs (Intel Xeon).", "r²SCAN single point with band energies, 3 runs (7 atoms, 6×6×6 k-mesh, spin-polarised): from 15 s to 30 s (both of those: bands at 320 k-points) on 16 vCPUs (Intel Xeon), summing to 67 s.", "BoltzTraP2, band interpolation and Boltzmann transport (7 atoms, 3 bands, 156 irreducible k-points): 3 s on 4 vCPUs (AMD EPYC).", "Together these used 21 vCPU-minutes."]}}